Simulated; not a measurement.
{"formula": "W3MoTe2Se4S2", "space_group": "P3m1", "property": "relaxed structure and formation energy", "method": {"name": "r²SCAN+rVV10", "program": "our DFT code", "known_error": "On layered crystals in our tests, it missed measured formation enthalpies by 0.08 eV per atom and volumes by 1.9% on average. Its competing phases and elements may have used any of our builds. Put on one zero, their energies agreed within 0.13 meV per atom in nine of ten, but about one magnetic run in fifty ended in another state."}, "notes": ["A learned potential took the relaxation's first steps, and DFT finished it. No distortion of lower symmetry was looked for, except any that an order of spins or orbitals brings, so the crystal may be unstable against one.", "The values with spin–orbit coupling rest on a further run, with no atom moved. All the others leave it out. In our tests on six compounds, our DFT code and VASP differed by 0.01 eV per atom on average in the coupling's effect on the formation energy. The states at the Fermi level that it has with the coupling are averaged over about 0.1 eV.", "The hull is built from a list of measured and predicted phases of these elements, in the same method. Most of those were relaxed by a learned potential and then loosely by DFT, which in a few left the potential's cell as it was.", "In our tests the cohesive energies of 22 transition metals missed by 0.4 eV per atom on average, and a compound carries its elements' errors in proportion.", "A label such as W1 counts that element's sites, in the structure's order."], "caution": "Some of these results are doubtful; see the notes after them.", "structure": {"cell": {"a": 3.32, "c": 26.539}, "sites": [["W", "1a", 0, 0, 0], ["W", "1a", 0, 0, 0.4995], ["W", "1b", "1/3", "2/3", 0.7611], ["Mo", "1b", "1/3", "2/3", 0.2387], ["Te", "1b", "1/3", "2/3", 0.4282], ["Te", "1b", "1/3", "2/3", 0.5707], ["Se", "1a", 0, 0, 0.1764], ["Se", "1a", 0, 0, 0.3009], ["Se", "1a", 0, 0, 0.6986], ["Se", "1a", 0, 0, 0.8236], ["S", "1b", "1/3", "2/3", 0.0571], ["S", "1b", "1/3", "2/3", 0.9429]], "relaxed_in": "r²SCAN+rVV10", "before_relaxation": {"source": "a calculated one from the Alexandria database", "space_group": "P3m1", "cell": {"a": 3.342, "c": 31.688}, "sites": [["W", "1a", 0, 0, 0], ["W", "1a", 0, 0, 0.4623], ["W", "1b", "1/3", "2/3", 0.704], ["Mo", "1b", "1/3", "2/3", 0.2252], ["Te", "1b", "1/3", "2/3", 0.402], ["Te", "1b", "1/3", "2/3", 0.5225], ["Se", "1a", 0, 0, 0.1726], ["Se", "1a", 0, 0, 0.2778], ["Se", "1a", 0, 0, 0.6511], ["Se", "1a", 0, 0, 0.7569], ["S", "1b", "1/3", "2/3", 0.048], ["S", "1b", "1/3", "2/3", 0.952]]}}, "values": {"formation_energy_eV_per_atom": -0.546, "energy_above_hull_meV_per_atom": 66, "cohesive_energy_eV_per_atom": 4.98, "band_gap_eV": 0.07, "gap_is_direct": false, "least_direct_gap_eV": 0.17, "density_g_per_cm3": 8.41, "volume_Å3_per_atom": 21.11, "magnetic_order": "none", "formation_energy_with_spin_orbit_eV_per_atom": -0.526, "band_gap_with_spin_orbit_eV": 0.0, "states_at_fermi_level_with_spin_orbit_per_eV_per_atom": 0.03, "dimensions_of_bonding": 2, "is_polar": true, "nearest_neighbours_Å": {"W–S": 2.44, "Mo–Se": 2.53, "W–Se": 2.53, "W–Te": 2.69}, "neighbours": {"W1": "6 S at 2.44 Å and 6 W at 3.32 Å [WS₆ trigonal prism]", "W2": "6 Te at 2.69 Å and 6 W at 3.32 Å [WTe₆ trigonal prism]", "W3": "6 Se at 2.53 Å and 6 W at 3.32 Å [WSe₆ trigonal prism]", "Mo": "6 Se at 2.53 Å and 6 Mo at 3.32 Å [MoSe₆ trigonal prism]", "Te1 and Te2": "3 W at 2.69 Å", "Se1 and Se2": "3 Mo at 2.53 Å", "Se3 and Se4": "3 W at 2.53 Å", "S1 and S2": "3 W at 2.44 Å"}, "lowest_mixture_of_other_formulas": [{"formula": "WSe2", "space_group": "P6_3/mmc", "share_of_atoms": 0.5, "formation_energy_eV_per_atom": -0.614, "structure_is_from": "the Materials Project"}, {"formula": "MoTe2", "space_group": "P6_3/mmc", "share_of_atoms": 0.25, "formation_energy_eV_per_atom": -0.306, "structure_is_from": "the Materials Project"}, {"formula": "WS2", "space_group": "P6_3/mmc", "share_of_atoms": 0.25, "formation_energy_eV_per_atom": -0.916, "structure_is_from": "the Materials Project"}], "energy_above_that_mixture_meV_per_atom": 66}, "notes_on_the_results": {"notes": ["With a gap as narrow as this crystal's, r²SCAN+rVV10 can put the wrong valley lowest, as it does in Ge.", "The crystal's relaxation moved far from the starting structure.", "Through its 6 S, W1 shares edges with 6 W. Through its 6 Te, W2 shares edges with 6 W. Through its 6 Se, W3 shares edges with 6 W. Through its 6 Se, Mo shares edges with 6 Mo.", "The strongest bonds, judged by their lengths, form layers, and the shortest contact between those is Se–S at 3.70 Å.", "The formation energy is relative to bcc W, bcc Mo, trigonal Te, trigonal Se and orthorhombic S₈.", "Another structure of this formula, one from the Materials Project in space group P3m1 too, lies 1 meV per atom below the crystal, which counts as a tie, and has nearly the same volume.", "No lower state came from starting with parallel spins.", "The band gap is indirect, from M to K. The least direct gap lies at K.", "With spin–orbit coupling any gap is at most 0.02 eV.", "In r²SCAN+rVV10, a gap as narrow as this crystal's is often half the real one, or less."]}, "run_times": {"relaxation_and_ground_state": ["The learned potential PET-MAD, first guess at the structure, which DFT may not use (12 atoms): 13 s on 4 vCPUs (AMD EPYC).", "Our DFT code, r²SCAN+rVV10 single point, 3 runs (12 atoms): from 16 s (144 k-points, light settings) to 19 s (49 k-points, spin-polarised) on 4 vCPUs (AMD EPYC), summing to 52 s.", "Our DFT code, r²SCAN+rVV10 single point, 2 runs (12 atoms, 144 k-points, spin-polarised, light settings): 10 to 11 s each on 16 vCPUs (AMD EPYC).", "Our DFT code, r²SCAN+rVV10 relaxation, 4 runs (12 atoms): from 10 s (225 k-points, 2 steps) to 19 s (81 k-points, 8 steps) on 16 vCPUs (AMD EPYC), summing to 58 s.", "Our DFT code, r²SCAN+rVV10 single point with band energies, 2 runs (12 atoms, 225 k-points): 11 s (bands at 19 k-points) and 22 s (bands at 104 k-points) on 16 vCPUs (AMD EPYC).", "Our DFT code, r²SCAN+rVV10+SOC single point with band energies (12 atoms, 144 k-points, bands at 9 k-points): 21 s on 16 vCPUs (AMD EPYC).", "Our DFT code, r²SCAN+rVV10+SOC single point with density of states (12 atoms, 144 k-points, 1,152-point k-mesh for the density of states): 3.5 min on 16 vCPUs (AMD EPYC).", "Together these used 96 vCPU-minutes."]}}